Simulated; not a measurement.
{"reaction": "Sr(OEt)2 → Sr(OH)(OEt) + C2H4", "what": "Loss of an alkene from OEt in diethoxostrontium, in the gas", "ligands": {"OEt": "ethoxo", "OH": "hydroxo"}, "about": "Each species is calculated as one uncharged molecule in vacuum, in its lowest form found, whatever its form in a real solid, liquid or vapour. Molecules are chosen to fill series, and some have never been made.", "series": ["Loss of an alkene from OEt in M(OEt)2, in the gas", "Loss of an alkene from X in SrX2, in the gas"], "method": {"program": "The DFT code, in Gaussian basis sets, with all electrons and scalar relativity (X2C).", "structures": "Shapes, conformers and spins were searched with the learned potential OrbMol-v2. The lowest few of each spin were then relaxed in PBE0-D3(BJ), which also gave the harmonic vibrations. That used x2c-TZVPPall on C and H, and the energies' basis on other atoms.", "energies": "Single points on those structures, each with a search for lower electronic states, in x2c-TZVPPall (quadruple zeta from K on) with added diffuse functions, and with no counterpoise correction. Open shells are unrestricted, and so is a singlet where that lowers it. Each species has the spin that is lowest in ωB97M-V, which is the main method. ωB97M(2) is a double hybrid.", "CCSD(T)": "On restricted Hartree–Fock orbitals, in x2c-TZVPPall, plus MP2's change on going to x2c-QZVPPall with added diffuse functions. Hf to Hg instead have cc-pwCVTZ-PP and cc-pwCVQZ-PP, with core potentials. The valence is correlated, with any shells just under it, and the rest is frozen. It isn't extrapolated to a complete basis.", "thermal_terms": "An ideal gas at 1 bar, of rigid rotors with PBE0-D3(BJ)'s unscaled harmonic vibrations. The entropy of modes under about 100 cm⁻¹ is damped by Grimme's formula. Only one conformer counts, so entropies and free energies of floppy molecules are rough. All the methods share these terms, and the spin–orbit shift.", "charges_and_bond_orders": "Intrinsic charges and spin populations come from the DFT code's own form of intrinsic atomic orbitals, and bond orders are Wiberg–Mayer indices in similar orbitals.", "spin_orbit_coupling": "Its shift is that of self-consistent two-component PBE0, in a triple-zeta basis with spin–orbit core potentials on heavy atoms. A light degenerate radical has its first-order lowering instead, and a free F, Cl or Br atom has its hydride's shift plus that lowering (an atom's from the DFT code's built-in PBE atom)."}, "check_against_measurements": "This kind of step is unchecked, as the check had no such case. On 16 measured enthalpies of reductive elimination (of H2, CH4, SiH4 or a halogen, mostly from groups 13 and 14), ωB97M-V is off by a mean of 11 kJ/mol (3.7%), and passes the marks that were set beforehand.", "check_of_the_search": "Of 139 random reactions that were searched again, with 2.5 times the effort and other random starts, 0 of 263 species and 2 of 32 saddles came out over 4 kJ/mol lower. The largest fall in a barrier was 41 kJ/mol (13%). The reaction enthalpies moved by a mean of 0.1 kJ/mol (0.04%). That leaves out 1 whose repeat hadn't ended.", "products_less_reactants": {"enthalpy_at_298_K_kJ_per_mol": {"ωB97M-V": 54.6, "PBE0-D3(BJ)": 70.6, "r²SCAN-D4": 63.8, "ωB97M(2)": 56.4, "CCSD(T)": 52.0}, "agreement": "The 5 values agree on its sign. They span 19 kJ/mol, or 34% of ωB97M-V's.", "its_parts_kJ_per_mol": {"ωB97M-V electronic energy": 66.1, "spin–orbit shift": 0.0, "PBE0-D3(BJ) zero-point energy": -14.4, "heating to 298 K": 2.9}, "PBE0-D3(BJ)_entropy_at_298_K_J_per_mol_K": 155, "ωB97M-V_Gibbs_energy_at_1_bar_kJ_per_mol": {"298 K": 8, "500 K": -25, "700 K": -59}, "D3(BJ)_dispersion's_part_of_PBE0's_value_kJ_per_mol": 5.9}, "barrier": {"path": "One step, in the reactant's spin, in which a hydrogen moves from the alkyl group's second carbon to the ligand's donor atom, whose bond to that group breaks. No other mechanism was searched, and one may be faster.", "search": "It's the lowest found in 40 tries with the learned potential OrbMol-v2, refined in PBE0-D3(BJ). Only the potential's own saddle, which lies close by, was followed downhill to both sides.", "check_against_measurements": "This kind of step is unchecked, as the check had no such case. A check on 9 measured activation energies (of β-hydride elimination from alkyls of B, Al and Ga, and of the decay of SiH4, Si2H6 and GeH4) missed its marks, as only 5 gave a saddle in PBE0. With ωB97M-V added for such saddles, 9 of the same cases give one, and ωB97M-V is off by a mean of 10 kJ/mol (6.3%), and most on Si2H6, whose saddle lies under its products. Its changes between like molecules are 83% off, and too few are clear for a verdict.", "from_the_separate_reactants_to_the_saddle_without_tunnelling": {"enthalpy_at_298_K_kJ_per_mol": {"ωB97M-V": 250.4, "PBE0-D3(BJ)": 247.6, "r²SCAN-D4": 245.0, "ωB97M(2)": 253.3, "CCSD(T)": 251.5}, "agreement": "The 5 values agree on its sign. They span 8 kJ/mol, or 3% of ωB97M-V's.", "its_parts_kJ_per_mol": {"ωB97M-V electronic energy": 267.0, "spin–orbit shift": 0.0, "PBE0-D3(BJ) zero-point energy": -16.8, "heating to 298 K": 0.3}, "PBE0-D3(BJ)_entropy_at_298_K_J_per_mol_K": 1, "ωB97M-V_Gibbs_energy_at_1_bar_kJ_per_mol": {"298 K": 250, "500 K": 251, "700 K": 251}, "D3(BJ)_dispersion's_part_of_PBE0's_value_kJ_per_mol": -0.4}, "saddle_in_PBE0-D3(BJ)": {"imaginary_wavenumber_cm⁻¹": 650, "breaking": [{"bond": "C–H", "length_Å": 1.697, "order": 0.3}, {"bond": "O–C", "length_Å": 1.524, "order": 0.78}], "forming": [{"bond": "O–H", "length_Å": 1.071, "order": 0.55}], "moving_hydrogen's_intrinsic_charge_e": 0.3, "centre's_intrinsic_charge_e": 1.83, "atoms_Å": "Sr 0.000 0.000 0.000; C -3.931 -1.016 1.601; C -3.737 -0.001 0.554; O -2.266 -0.201 0.210; H -4.584 -1.849 1.352; H -2.372 -0.984 0.933; H -4.088 -0.644 2.610; H -4.280 -0.164 -0.378; H -3.828 1.042 0.863; C 3.179 2.859 -0.640; C 2.130 2.276 -1.570; O 1.347 1.323 -0.942; H 3.834 2.070 -0.262; H 2.703 3.344 0.216; H 3.797 3.600 -1.152; H 2.638 1.841 -2.445; H 1.507 3.097 -1.958"}}, "rates": {"method": "Transition-state theory for this one path, with no tunnelling or recrossing. It's capped where the step or its reverse would outrun the collisions of hard spheres 5 Å across. It's the forward rate alone, in the high-pressure limit, so a small molecule at a reactor's pressure can be far slower, and a surface far faster. The rates aren't checked against measurements, and an error of 10 kJ/mol changes one 8-fold at 300 °C. The methods share their entropies, whose error can be tenfold too, and isn't in the spread.", "200 °C": {"log10_of_the_rate_per_s": {"ωB97M-V": -14.7, "PBE0-D3(BJ)": -14.3, "r²SCAN-D4": -14.1, "ωB97M(2)": -15.0, "CCSD(T)": -14.8}, "spread_across_methods_in_powers_of_ten": 0.9, "in_ωB97M-V": {"set_by": "the saddle", "ΔH_kJ_per_mol": 251, "log10_of_the_prefactor_of_exp(−ΔH/RT)_per_s": 13.0}}, "300 °C": {"log10_of_the_rate_per_s": {"ωB97M-V": -9.8, "PBE0-D3(BJ)": -9.5, "r²SCAN-D4": -9.3, "ωB97M(2)": -10.0, "CCSD(T)": -9.9}, "spread_across_methods_in_powers_of_ten": 0.8, "in_ωB97M-V": {"set_by": "the saddle", "ΔH_kJ_per_mol": 251, "log10_of_the_prefactor_of_exp(−ΔH/RT)_per_s": 13.1}}, "400 °C": {"log10_of_the_rate_per_s": {"ωB97M-V": -6.3, "PBE0-D3(BJ)": -6.1, "r²SCAN-D4": -5.9, "ωB97M(2)": -6.5, "CCSD(T)": -6.4}, "spread_across_methods_in_powers_of_ten": 0.6, "in_ωB97M-V": {"set_by": "the saddle", "ΔH_kJ_per_mol": 251, "log10_of_the_prefactor_of_exp(−ΔH/RT)_per_s": 13.2}}}, "species": [{"species": "Sr(OEt)2", "name": "diethoxostrontium", "formula": "C4H10O2Sr", "spin": "singlet", "starts_relaxed": {"by the learned potential": 32, "by DFT, until clearly higher": 3}, "in_PBE0-D3(BJ)": {"bonds_to_the_centre": [{"ligand": "OEt", "count": 2, "distances_Å": {"Sr–O": 2.152}, "bond_order": 0.33, "relaxed_force_constant_N_per_m": 199, "ligand's_intrinsic_charge_e": -0.96}], "angles_degrees": {"O–Sr–O": [139]}, "centre's_charge_e": {"intrinsic": 1.92, "Bader": 1.64}, "dipole_moment_D": 4.34, "highest_filled_level_eV": -6.19, "orbital_gap_eV": 4.85, "zero_point_energy_kJ_per_mol": 361.1, "entropy_at_298_K_J_per_mol_K": 450, "strongest_harmonic_infrared_bands_[cm⁻¹,km/mol]": [[358, 146], [1193, 568], [2929, 343], [2943, 148], [3106, 199]], "atoms_Å": "Sr 0.000 0.000 0.000; C 3.137 -2.515 1.365; C 2.284 -2.676 0.118; O 1.301 -1.714 0.025; H 2.515 -2.583 2.262; H 3.628 -1.539 1.367; H 3.910 -3.288 1.425; H 1.844 -3.688 0.125; H 2.948 -2.647 -0.763; C 1.365 3.663 1.638; C 0.432 3.463 0.455; O 0.139 2.134 0.235; H 2.308 3.137 1.471; H 1.587 4.722 1.798; H 0.912 3.266 2.550; H 0.899 3.917 -0.436; H -0.489 4.044 0.636"}}, {"species": "Sr(OH)(OEt)", "name": "ethoxo(hydroxo)strontium", "formula": "C2H6O2Sr", "spin": "singlet", "starts_relaxed": {"by the learned potential": 32, "by DFT, until clearly higher": 2}, "in_PBE0-D3(BJ)": {"bonds_to_the_centre": [{"ligand": "OH", "count": 1, "distances_Å": {"Sr–O": 2.15}, "bond_order": 0.35, "relaxed_force_constant_N_per_m": 201, "ligand's_intrinsic_charge_e": -0.96}, {"ligand": "OEt", "count": 1, "distances_Å": {"Sr–O": 2.156}, "bond_order": 0.32, "relaxed_force_constant_N_per_m": 194, "ligand's_intrinsic_charge_e": -0.96}], "angles_degrees": {"O–Sr–O": [142]}, "centre's_charge_e": {"intrinsic": 1.92, "Bader": 1.66}, "dipole_moment_D": 3.7, "highest_filled_level_eV": -6.22, "orbital_gap_eV": 4.94, "zero_point_energy_kJ_per_mol": 212.5, "entropy_at_298_K_J_per_mol_K": 386, "strongest_harmonic_infrared_bands_[cm⁻¹,km/mol]": [[403, 133], [416, 127], [506, 192], [1204, 332], [2929, 162]], "atoms_Å": "Sr 0.000 0.000 0.000; O -0.478 0.331 -2.070; H -0.549 0.436 -3.013; C 3.124 -2.467 1.575; C 2.752 -1.040 1.945; O 1.626 -0.601 1.282; H 3.326 -2.541 0.503; H 2.301 -3.146 1.812; H 4.013 -2.803 2.116; H 3.617 -0.389 1.729; H 2.608 -0.991 3.038"}}, {"species": "C2H4", "name": "ethylene", "formula": "C2H4", "smiles": "C=C", "spin": "singlet"}], "run_times": ["search over shapes, conformers and spins, with the learned potential OrbMol-v2, 3 runs (6 to 17 atoms): 14 to 70 s each on 4 vCPUs (AMD EPYC).", "PBE0-D3(BJ) relaxations and vibrations, in the DFT code (17 atoms): 274 s on 8 vCPUs (AMD EPYC).", "single points in four functionals, with PBE0's charges and bond orders, in the DFT code, 2 runs (17 atoms): 122 to 266 s each on 8 vCPUs (AMD EPYC).", "PBE0-D3(BJ) relaxations and vibrations, in the DFT code, 2 runs (6 to 11 atoms): 10 to 196 s each on 4 vCPUs (AMD EPYC).", "single points in four functionals, with PBE0's charges and bond orders, in the DFT code, 2 runs (6 to 11 atoms): 17 to 115 s each on 4 vCPUs (AMD EPYC).", "PBE0 single points without and with spin–orbit coupling, in the DFT code, 4 runs (6 to 17 atoms): 3 to 29 s each on 4 vCPUs (AMD EPYC).", "CCSD(T) in a triple-zeta basis, and MP2 in a quadruple-zeta one, in the DFT code, 3 runs (11 to 17 atoms): 79 to 527 s each on 16 vCPUs (AMD EPYC).", "CCSD(T) in a triple-zeta basis, and MP2 in a quadruple-zeta one, in the DFT code (6 atoms): 5 s on 4 vCPUs (AMD EPYC).", "search for the saddle point, with the learned potential OrbMol-v2 (17 atoms): 180 s on 4 vCPUs (Intel Xeon).", "PBE0-D3(BJ) saddle search and vibrations, in the DFT code (17 atoms): 131 s on 8 vCPUs (AMD EPYC)."]}